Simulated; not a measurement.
{"material": "amorphous Ga₂O₃ on GaSb", "family": "amorphous insulators on silicon, germanium and other cubic channels", "design": {"channel": "GaSb", "host": "Ga", "guest": null, "share": 0.3, "nitrogen": 0}, "what": "one periodic stack of amorphous Ga₂O₃ and GaSb(001), with two interfaces", "formula": "Ga122O123Sb40", "method": "A stack is periodic, with two abrupt interfaces on GaSb(001), and has no native oxide, interlayer, hydrogen or fixed charge. Both of the channel's faces end in Ga. The insulator has just enough extra anions to take the electrons of the faces' cut bonds. The insulator was melted and quenched between the faces by the learned potential PET-MAD, with every mass set to 25 u, under restraints that keep the channel whole, its back bonds free of anions, the anions apart and the film unpolarised. Then r²SCAN relaxed it for up to about eight steps at one k-point, with the channel's inner planes held, and lined up the two sides by the potentials at their atoms. The insulator's edges are medians over 6 cells of the glass alone, which PET-MAD quenched and r²SCAN relaxed. They are from PBE0 with 1/ε∞ of exact exchange, in one snapshot of PET-MAD's zero-point and 300 K vibrations. The channel's edges are HSE06's at r²SCAN's lattice, with the valence edge raised as spin–orbit coupling raises r²SCAN's. The code is our DFT code, but for the channel's lattice and spin–orbit shift and the glass's ε∞, which are VASP's.", "check_against_measurements": {"summary": "This method failed its check, against internal photoemission from one group on 12 channels and photoemission from seven groups on silicon. Between channels, a change in the insulator's conduction edge over the channel's valence edge was 0.68 eV off (root mean square), where 0.5 was allowed and predicting no change gives 0.70. A change of insulator was 0.69 eV off for electrons, against 0.64, and 0.87 for holes, against 0.92. Without silica, both were about twice as far off as predicting no change. Against internal photoemission, the conduction edges of insulators other than silica lay 0.5 eV too low on silicon, on average, and 0.5 eV too high on germanium. Barriers for holes were 0.7 eV too high on average, and Al₂O₃'s and HfO₂'s on silicon 0.9 to 2.3 eV too high. Nine of the alloy channels weren't compared, SiGe among them. The channel's gap, which the barrier for electrons subtracts, is unchecked, as are the density, the permittivity and the bonds.", "properties": {}}, "caveats": ["The potential feels no long-range field, and it sets where the ions near the interface end up, and so the interface's dipole. Melting eight pairs again in r²SCAN moved their mean barriers by up to 0.7 eV, and the standard errors leave that out.", "A stack has a gap if r²SCAN gives it over 0.3 eV at its one k-point. The others are averaged in, and the mean is unsound if they are the majority.", "By our own rule, a cell is partly crystallised if its cations' strongest Bragg peak is over half a perfect crystal's. Glassy ones have 0.15 to 0.4 of it, and some lie between.", "The hybrid's gaps of these glasses can miss those of real films by about 2 eV either way. Silica's is 9.9 eV against a measured 8.9 (Afanas'ev and Stesmans, 2000)."], "this_stack": {"electron_barrier_ev": -0.306, "hole_barrier_ev": 4.476, "r2scan_gap_at_one_k_point_ev": 0.187}, "mean_of_all_stacks": {"electron_barrier_ev": -0.024, "hole_barrier_ev": 4.194, "percent_with_a_gap": 70.0}, "partly_crystallised": false, "strongest_bragg_peak_of_the_cations": 0.158, "mean_atom_of_the_channel_faces": {"bonds_to_insulator_anions": 2.062, "bonds_to_insulator_cations": 0.375, "bonds_along_the_face": 0.0, "share_with_under_four_bonds": 0.0}, "largest_force_left_ev_angstrom": 0.11, "quench_ps": 15.0, "structure_from_learned_potential": {"lattice_angstrom": [[12.272, 0.0, 0.0], [0.0, 12.272, 0.0], [0.0, 0.0, 34.431]], "sites_fractional": [["Ga", 0.9875, 0.9628, 0.4504], ["Ga", 0.2771, 0.2683, 0.4493], ["Ga", 0.9858, 0.4684, 0.4543], ["Ga", 0.3122, 0.7373, 0.4626], ["Ga", 0.4827, 0.9786, 0.4478], ["Ga", 0.7876, 0.2642, 0.4402], ["Ga", 0.4928, 0.4592, 0.4456], ["Ga", 0.7817, 0.7594, 0.4541], ["Sb", 0.129, 0.3747, 0.4048], ["Sb", 0.3682, 0.1167, 0.4028], ["Sb", 0.1329, 0.8564, 0.4056], ["Sb", 0.3843, 0.6157, 0.4052], ["Sb", 0.6343, 0.3654, 0.3989], ["Sb", 0.8861, 0.1102, 0.4018], ["Sb", 0.6334, 0.8698, 0.4065], ["Sb", 0.8833, 0.6179, 0.4064], ["Ga", 0.0047, 0.2489, 0.3584], ["Ga", 0.238, 0.9942, 0.3585], ["Ga", 0.0019, 0.75, 0.359], ["Ga", 0.2463, 0.5001, 0.3584], ["Ga", 0.4955, 0.2418, 0.3577], ["Ga", 0.7483, 0.998, 0.358], ["Ga", 0.5056, 0.7504, 0.3593], ["Ga", 0.7528, 0.5051, 0.3579], ["Sb", 0.125, 0.125, 0.3119], ["Sb", 0.375, 0.375, 0.3119], ["Sb", 0.125, 0.625, 0.3119], ["Sb", 0.375, 0.875, 0.3119], ["Sb", 0.625, 0.125, 0.3119], ["Sb", 0.875, 0.375, 0.3119], ["Sb", 0.625, 0.625, 0.3119], ["Sb", 0.875, 0.875, 0.3119], ["Ga", 0.0, 0.0, 0.2673], ["Ga", 0.25, 0.25, 0.2673], ["Ga", 0.0, 0.5, 0.2673], ["Ga", 0.25, 0.75, 0.2673], ["Ga", 0.5, 0.0, 0.2673], ["Ga", 0.75, 0.25, 0.2673], ["Ga", 0.5, 0.5, 0.2673], ["Ga", 0.75, 0.75, 0.2673], ["Sb", 0.125, 0.375, 0.2228], ["Sb", 0.375, 0.125, 0.2228], ["Sb", 0.125, 0.875, 0.2228], ["Sb", 0.375, 0.625, 0.2228], ["Sb", 0.625, 0.375, 0.2228], ["Sb", 0.875, 0.125, 0.2228], ["Sb", 0.625, 0.875, 0.2228], ["Sb", 0.875, 0.625, 0.2228], ["Ga", 0.0, 0.25, 0.1782], ["Ga", 0.25, 0.0, 0.1782], ["Ga", 0.0, 0.75, 0.1782], ["Ga", 0.25, 0.5, 0.1782], ["Ga", 0.5, 0.25, 0.1782], ["Ga", 0.75, 0.0, 0.1782], ["Ga", 0.5, 0.75, 0.1782], ["Ga", 0.75, 0.5, 0.1782], ["Sb", 0.125, 0.125, 0.1337], ["Sb", 0.375, 0.375, 0.1337], ["Sb", 0.125, 0.625, 0.1337], ["Sb", 0.375, 0.875, 0.1337], ["Sb", 0.625, 0.125, 0.1337], ["Sb", 0.875, 0.375, 0.1337], ["Sb", 0.625, 0.625, 0.1337], ["Sb", 0.875, 0.875, 0.1337], ["Ga", 0.0092, 0.9921, 0.0871], ["Ga", 0.2493, 0.2504, 0.09], ["Ga", 0.0026, 0.4962, 0.0898], ["Ga", 0.2556, 0.7481, 0.0863], ["Ga", 0.5042, 0.9969, 0.0868], ["Ga", 0.7444, 0.2546, 0.0869], ["Ga", 0.507, 0.4968, 0.0892], ["Ga", 0.7464, 0.7563, 0.0892], ["Sb", 0.1383, 0.3835, 0.0444], ["Sb", 0.3733, 0.1294, 0.0449], ["Sb", 0.1407, 0.8734, 0.0382], ["Sb", 0.3926, 0.6236, 0.0437], ["Sb", 0.6328, 0.3917, 0.04], ["Sb", 0.8802, 0.1261, 0.0475], ["Sb", 0.6401, 0.8854, 0.0404], ["Sb", 0.8724, 0.6218, 0.0501], ["Ga", 0.017, 0.2452, 0.0062], ["Ga", 0.2253, 0.0543, 0.9937], ["Ga", 0.9949, 0.7403, 0.0054], ["Ga", 0.2919, 0.481, 0.9983], ["Ga", 0.4905, 0.2683, 0.0024], ["Ga", 0.8163, 0.9722, 0.9974], ["Ga", 0.5329, 0.7364, 0.9991], ["Ga", 0.7473, 0.5462, 0.9931], ["Ga", 0.8219, 0.1875, 0.799], ["O", 0.445, 0.0495, 0.6783], ["O", 0.6479, 0.6495, 0.9761], ["Ga", 0.0403, 0.1464, 0.6626], ["O", 0.7637, 0.6879, 0.8135], ["O", 0.5562, 0.8767, 0.622], ["O", 0.1983, 0.2503, 0.4926], ["Ga", 0.3653, 0.1082, 0.8996], ["O", 0.9333, 0.021, 0.557], ["O", 0.0461, 0.1626, 0.8979], ["O", 0.1193, 0.3991, 0.5675], ["O", 0.9657, 0.5999, 0.5827], ["O", 0.9446, 0.2442, 0.5432], ["Ga", 0.6355, 0.1345, 0.5113], ["O", 0.099, 0.4207, 0.7842], ["Ga", 0.8102, 0.4258, 0.7933], ["O", 0.3317, 0.2592, 0.8922], ["Ga", 0.2098, 0.2962, 0.5415], ["O", 0.5557, 0.5489, 0.8071], ["O", 0.8053, 0.0309, 0.692], ["O", 0.1694, 0.7553, 0.475], ["O", 0.6328, 0.6123, 0.5631], ["Ga", 0.6549, 0.8083, 0.7249], ["O", 0.5874, 0.1834, 0.976], ["O", 0.0134, 0.1779, 0.7157], ["O", 0.7053, 0.676, 0.4945], ["O", 0.193, 0.0662, 0.7638], ["O", 0.9905, 0.432, 0.7088], ["O", 0.1389, 0.8113, 0.6147], ["O", 0.1029, 0.3645, 0.8564], ["O", 0.5559, 0.3928, 0.5966], ["Ga", 0.8045, 0.9129, 0.6536], ["Ga", 0.4739, 0.0035, 0.6292], ["O", 0.7661, 0.8372, 0.5608], ["O", 0.3217, 0.9724, 0.6263], ["O", 0.5264, 0.8795, 0.7378], ["O", 0.0866, 0.1119, 0.984], ["Ga", 0.5089, 0.0227, 0.7248], ["O", 0.7291, 0.4046, 0.8377], ["Ga", 0.8349, 0.3195, 0.5187], ["Ga", 0.4205, 0.0161, 0.8154], ["O", 0.2789, 0.2611, 0.7995], ["O", 0.7102, 0.0777, 0.8918], ["O", 0.9474, 0.7035, 0.7446], ["Ga", 0.2819, 0.031, 0.6767], ["O", 0.3529, 0.8951, 0.797], ["O", 0.9619, 0.2657, 0.9565], ["Ga", 0.6629, 0.8968, 0.8108], ["Ga", 0.4099, 0.8353, 0.5257], ["Ga", 0.4015, 0.4041, 0.5998], ["O", 0.3655, 0.3481, 0.9781], ["Ga", 0.4997, 0.6257, 0.6909], ["O", 0.2885, 0.1206, 0.9468], ["Ga", 0.63, 0.5223, 0.6075], ["Ga", 0.2791, 0.2795, 0.9411], ["Ga", 0.7937, 0.3198, 0.8778], ["O", 0.8682, 0.2032, 0.8498], ["O", 0.3328, 0.0869, 0.8485], ["Ga", 0.4358, 0.7778, 0.7807], ["Ga", 0.1408, 0.7785, 0.5249], ["O", 0.9358, 0.8872, 0.8984], ["O", 0.3524, 0.3477, 0.5514], ["Ga", 0.8322, 0.1052, 0.5846], ["O", 0.3482, 0.7052, 0.7437], ["Ga", 0.1912, 0.5166, 0.915], ["O", 0.293, 0.9169, 0.7128], ["Ga", 0.7909, 0.3216, 0.6322], ["Ga", 0.0353, 0.3198, 0.9062], ["Ga", 0.0181, 0.8144, 0.7735], ["O", 0.6085, 0.6558, 0.8846], ["O", 0.983, 0.6775, 0.9562], ["Ga", 0.057, 0.5031, 0.8348], ["O", 0.5657, 0.7801, 0.8075], ["Ga", 0.58, 0.3899, 0.8266], ["Ga", 0.0024, 0.1241, 0.8486], ["O", 0.5642, 0.6264, 0.641], ["O", 0.7407, 0.2251, 0.4899], ["O", 0.151, 0.5919, 0.7291], ["O", 0.4903, 0.4959, 0.7175], ["O", 0.8996, 0.8508, 0.9871], ["Ga", 0.4695, 0.3418, 0.5168], ["O", 0.9447, 0.1578, 0.6215], ["O", 0.5041, 0.7923, 0.9518], ["Ga", 0.0764, 0.8806, 0.6581], ["O", 0.4048, 0.3455, 0.4673], ["Ga", 0.8882, 0.7818, 0.936], ["Ga", 0.3812, 0.538, 0.8302], ["Ga", 0.0506, 0.8709, 0.8619], ["O", 0.2674, 0.1667, 0.7], ["O", 0.0065, 0.8027, 0.5489], ["O", 0.3805, 0.5484, 0.5953], ["O", 0.0276, 0.5317, 0.4984], ["O", 0.5537, 0.854, 0.5428], ["O", 0.5123, 0.2337, 0.8246], ["Ga", 0.611, 0.1306, 0.8519], ["Ga", 0.1389, 0.3003, 0.8101], ["Ga", 0.2283, 0.6943, 0.8543], ["O", 0.9405, 0.8521, 0.6372], ["O", 0.9922, 0.9339, 0.7414], ["O", 0.7583, 0.243, 0.5849], ["O", 0.6582, 0.2766, 0.8919], ["Ga", 0.6746, 0.5318, 0.5174], ["O", 0.5329, 0.0615, 0.4863], ["O", 0.7439, 0.8111, 0.684], ["O", 0.3976, 0.7226, 0.6693], ["Ga", 0.9247, 0.3043, 0.719], ["O", 0.2466, 0.3849, 0.7127], ["O", 0.5976, 0.6679, 0.7299], ["Ga", 0.311, 0.1785, 0.7526], ["Ga", 0.3753, 0.4186, 0.7401], ["O", 0.762, 0.5265, 0.7564], ["O", 0.9192, 0.5237, 0.811], ["O", 0.1605, 0.3684, 0.933], ["O", 0.1335, 0.1811, 0.5661], ["O", 0.7519, 0.0024, 0.6162], ["Ga", 0.0367, 0.6558, 0.7019], ["O", 0.6159, 0.3716, 0.7726], ["O", 0.9103, 0.3987, 0.8934], ["O", 0.8741, 0.8687, 0.4791], ["Ga", 0.7883, 0.9559, 0.9011], ["Ga", 0.2387, 0.926, 0.7639], ["Ga", 0.2334, 0.637, 0.7735], ["Ga", 0.6252, 0.1659, 0.9271], ["Ga", 0.2622, 0.8705, 0.5939], ["O", 0.429, 0.084, 0.7661], ["O", 0.0467, 0.9926, 0.833], ["Ga", 0.8877, 0.8933, 0.5334], ["O", 0.8591, 0.3055, 0.7685], ["O", 0.5114, 0.1089, 0.8974], ["O", 0.2576, 0.8783, 0.5409], ["O", 0.8849, 0.3586, 0.4664], ["Ga", 0.8583, 0.628, 0.7774], ["O", 0.3545, 0.687, 0.82], ["O", 0.4291, 0.2805, 0.7451], ["O", 0.0513, 0.0298, 0.4908], ["O", 0.6491, 0.2369, 0.6467], ["Ga", 0.2515, 0.2917, 0.6685], ["Ga", 0.0324, 0.2803, 0.5945], ["O", 0.1324, 0.7753, 0.6916], ["O", 0.7614, 0.8854, 0.8509], ["Ga", 0.3737, 0.271, 0.8415], ["O", 0.7396, 0.8852, 0.7635], ["O", 0.8574, 0.6755, 0.8948], ["Ga", 0.8454, 0.7583, 0.8514], ["O", 0.7777, 0.4453, 0.536], ["O", 0.0452, 0.1897, 0.8021], ["O", 0.1652, 0.7992, 0.7738], ["Ga", 0.9237, 0.5538, 0.9195], ["Ga", 0.0671, 0.5309, 0.548], ["Ga", 0.6229, 0.6607, 0.834], ["Ga", 0.9775, 0.1175, 0.944], ["O", 0.6197, 0.1303, 0.7275], ["O", 0.9764, 0.6304, 0.6552], ["O", 0.1419, 0.6208, 0.8172], ["O", 0.9721, 0.7839, 0.8236], ["O", 0.239, 0.5657, 0.9607], ["Ga", 0.1199, 0.4445, 0.7329], ["O", 0.3776, 0.688, 0.5128], ["O", 0.1744, 0.8096, 0.8784], ["O", 0.2843, 0.5638, 0.8752], ["Ga", 0.4821, 0.7452, 0.623], ["O", 0.3744, 0.765, 0.5866], ["Ga", 0.7139, 0.1584, 0.6856], ["O", 0.1243, 0.0184, 0.6661], ["Ga", 0.0317, 0.1189, 0.5313], ["O", 0.0582, 0.5517, 0.8913], ["O", 0.3676, 0.3216, 0.6403], ["O", 0.6793, 0.1625, 0.8028], ["O", 0.8509, 0.039, 0.9483], ["O", 0.5481, 0.4684, 0.4979], ["O", 0.9342, 0.3762, 0.6198], ["Ga", 0.0025, 0.7409, 0.6002], ["O", 0.8159, 0.2725, 0.685], ["O", 0.5455, 0.0822, 0.5933], ["Ga", 0.2845, 0.7705, 0.7004], ["Ga", 0.8422, 0.9744, 0.7399], ["Ga", 0.9103, 0.5222, 0.6257], ["O", 0.1223, 0.2622, 0.6443], ["O", 0.4419, 0.4121, 0.8478], ["O", 0.5631, 0.997, 0.8284], ["Ga", 0.6459, 0.9557, 0.5777], ["Ga", 0.0403, 0.0866, 0.7605], ["O", 0.8281, 0.4976, 0.9542], ["O", 0.7183, 0.0517, 0.5442], ["O", 0.1734, 0.6459, 0.5535], ["Ga", 0.624, 0.7358, 0.9279], ["O", 0.5601, 0.243, 0.5394], ["O", 0.7408, 0.838, 0.9316], ["Ga", 0.5639, 0.2267, 0.7675], ["Ga", 0.6629, 0.748, 0.5397], ["O", 0.3212, 0.503, 0.7806], ["O", 0.3976, 0.868, 0.4726], ["Ga", 0.6031, 0.2325, 0.5936], ["Ga", 0.3229, 0.6329, 0.5593], ["O", 0.887, 0.0759, 0.7749], ["Ga", 0.6077, 0.5226, 0.7545], ["O", 0.7594, 0.48, 0.6311]]}, "structure_after_r2scan": {"lattice_angstrom": [[12.272, 0.0, 0.0], [0.0, 12.272, 0.0], [0.0, 0.0, 34.431]], "sites_fractional": [["Ga", 0.9848, 0.9609, 0.4475], ["Ga", 0.2699, 0.2659, 0.4467], ["Ga", 0.9794, 0.4683, 0.4514], ["Ga", 0.2957, 0.7408, 0.4578], ["Ga", 0.4745, 0.9767, 0.4452], ["Ga", 0.7801, 0.2609, 0.4366], ["Ga", 0.4871, 0.4574, 0.4433], ["Ga", 0.7738, 0.7579, 0.4515], ["Sb", 0.1264, 0.3758, 0.4036], ["Sb", 0.3641, 0.1156, 0.4014], ["Sb", 0.1351, 0.858, 0.4038], ["Sb", 0.3813, 0.6142, 0.4047], ["Sb", 0.6306, 0.3673, 0.3971], ["Sb", 0.8837, 0.1083, 0.4004], ["Sb", 0.6286, 0.8691, 0.4059], ["Sb", 0.8823, 0.6203, 0.4056], ["Ga", 0.0037, 0.2479, 0.3576], ["Ga", 0.2367, 0.9937, 0.3566], ["Ga", 0.0027, 0.7508, 0.358], ["Ga", 0.2459, 0.4997, 0.3575], ["Ga", 0.4934, 0.2404, 0.3569], ["Ga", 0.7458, 0.9958, 0.3571], ["Ga", 0.5035, 0.748, 0.3586], ["Ga", 0.7534, 0.5065, 0.3571], ["Sb", 0.125, 0.125, 0.3119], ["Sb", 0.375, 0.375, 0.3119], ["Sb", 0.125, 0.625, 0.3119], ["Sb", 0.375, 0.875, 0.3119], ["Sb", 0.625, 0.125, 0.3119], ["Sb", 0.875, 0.375, 0.3119], ["Sb", 0.625, 0.625, 0.3119], ["Sb", 0.875, 0.875, 0.3119], ["Ga", 0.0, 0.0, 0.2673], ["Ga", 0.25, 0.25, 0.2673], ["Ga", 0.0, 0.5, 0.2673], ["Ga", 0.25, 0.75, 0.2673], ["Ga", 0.5, 0.0, 0.2673], ["Ga", 0.75, 0.25, 0.2673], ["Ga", 0.5, 0.5, 0.2673], ["Ga", 0.75, 0.75, 0.2673], ["Sb", 0.125, 0.375, 0.2228], ["Sb", 0.375, 0.125, 0.2228], ["Sb", 0.125, 0.875, 0.2228], ["Sb", 0.375, 0.625, 0.2228], ["Sb", 0.625, 0.375, 0.2228], ["Sb", 0.875, 0.125, 0.2228], ["Sb", 0.625, 0.875, 0.2228], ["Sb", 0.875, 0.625, 0.2228], ["Ga", 0.0, 0.25, 0.1782], ["Ga", 0.25, 0.0, 0.1782], ["Ga", 0.0, 0.75, 0.1782], ["Ga", 0.25, 0.5, 0.1782], ["Ga", 0.5, 0.25, 0.1782], ["Ga", 0.75, 0.0, 0.1782], ["Ga", 0.5, 0.75, 0.1782], ["Ga", 0.75, 0.5, 0.1782], ["Sb", 0.125, 0.125, 0.1337], ["Sb", 0.375, 0.375, 0.1337], ["Sb", 0.125, 0.625, 0.1337], ["Sb", 0.375, 0.875, 0.1337], ["Sb", 0.625, 0.125, 0.1337], ["Sb", 0.875, 0.375, 0.1337], ["Sb", 0.625, 0.625, 0.1337], ["Sb", 0.875, 0.875, 0.1337], ["Ga", 0.0072, 0.9938, 0.0872], ["Ga", 0.2468, 0.2522, 0.0896], ["Ga", 0.0001, 0.4985, 0.0897], ["Ga", 0.2529, 0.7501, 0.0861], ["Ga", 0.5013, 0.9991, 0.0868], ["Ga", 0.7413, 0.2563, 0.0872], ["Ga", 0.5037, 0.4993, 0.0892], ["Ga", 0.7456, 0.7568, 0.0894], ["Sb", 0.1322, 0.383, 0.0431], ["Sb", 0.367, 0.1289, 0.0435], ["Sb", 0.1344, 0.8738, 0.0363], ["Sb", 0.386, 0.6231, 0.043], ["Sb", 0.6266, 0.3909, 0.0394], ["Sb", 0.8747, 0.1252, 0.0467], ["Sb", 0.6352, 0.8838, 0.0399], ["Sb", 0.8668, 0.6208, 0.049], ["Ga", 0.0087, 0.2454, 0.0054], ["Ga", 0.2138, 0.0533, 0.9936], ["Ga", 0.9862, 0.7413, 0.0041], ["Ga", 0.2824, 0.4828, 0.9978], ["Ga", 0.4799, 0.271, 0.002], ["Ga", 0.8067, 0.9718, 0.9974], ["Ga", 0.5259, 0.7353, 0.9996], ["Ga", 0.7373, 0.5422, 0.9935], ["Ga", 0.8021, 0.1878, 0.7956], ["O", 0.4253, 0.0467, 0.6757], ["O", 0.6402, 0.6477, 0.9753], ["Ga", 0.0225, 0.1443, 0.6597], ["O", 0.7441, 0.6892, 0.814], ["O", 0.537, 0.8737, 0.6205], ["O", 0.189, 0.2494, 0.4899], ["Ga", 0.3498, 0.1098, 0.8992], ["O", 0.9186, 0.0198, 0.5537], ["O", 0.0244, 0.1601, 0.8955], ["O", 0.1055, 0.3967, 0.5654], ["O", 0.9529, 0.5994, 0.5821], ["O", 0.9299, 0.2419, 0.5407], ["Ga", 0.6246, 0.1366, 0.5077], ["O", 0.0786, 0.4177, 0.7813], ["Ga", 0.7916, 0.426, 0.791], ["O", 0.3227, 0.2608, 0.8917], ["Ga", 0.1964, 0.2947, 0.5389], ["O", 0.5357, 0.5485, 0.8059], ["O", 0.7807, 0.0297, 0.6893], ["O", 0.1536, 0.7449, 0.4734], ["O", 0.6219, 0.6109, 0.5606], ["Ga", 0.6343, 0.8063, 0.7229], ["O", 0.5738, 0.1898, 0.9726], ["O", 0.9927, 0.1748, 0.7126], ["O", 0.6938, 0.6748, 0.4917], ["O", 0.1705, 0.0634, 0.7604], ["O", 0.9737, 0.4259, 0.7049], ["O", 0.1202, 0.8115, 0.6124], ["O", 0.0814, 0.3612, 0.8539], ["O", 0.5397, 0.3916, 0.5937], ["Ga", 0.7846, 0.9112, 0.6509], ["Ga", 0.4559, 0.0007, 0.6266], ["O", 0.7512, 0.8378, 0.5566], ["O", 0.3027, 0.9725, 0.6233], ["O", 0.5064, 0.8787, 0.7348], ["O", 0.0753, 0.1108, 0.9821], ["Ga", 0.4886, 0.0214, 0.7225], ["O", 0.7097, 0.4038, 0.8349], ["Ga", 0.8279, 0.3217, 0.5137], ["Ga", 0.4006, 0.0165, 0.8134], ["O", 0.2567, 0.2571, 0.7973], ["O", 0.6951, 0.0788, 0.8899], ["O", 0.926, 0.7023, 0.7437], ["Ga", 0.263, 0.0293, 0.6739], ["O", 0.3314, 0.8956, 0.7953], ["O", 0.9501, 0.2648, 0.9554], ["Ga", 0.6428, 0.8939, 0.8093], ["Ga", 0.3946, 0.8348, 0.5223], ["Ga", 0.3859, 0.4034, 0.5968], ["O", 0.3552, 0.3498, 0.9767], ["Ga", 0.4824, 0.6213, 0.6884], ["O", 0.2743, 0.1227, 0.9458], ["Ga", 0.6132, 0.5211, 0.6048], ["Ga", 0.2672, 0.2815, 0.9407], ["Ga", 0.7743, 0.3192, 0.875], ["O", 0.8482, 0.2039, 0.8461], ["O", 0.3166, 0.091, 0.8471], ["Ga", 0.4121, 0.7754, 0.7808], ["Ga", 0.1261, 0.7743, 0.5226], ["O", 0.9143, 0.879, 0.8944], ["O", 0.3391, 0.3472, 0.5485], ["Ga", 0.8165, 0.103, 0.5814], ["O", 0.3242, 0.7069, 0.7429], ["Ga", 0.1754, 0.5129, 0.9141], ["O", 0.2716, 0.9147, 0.71], ["Ga", 0.7744, 0.3202, 0.6292], ["Ga", 0.0161, 0.317, 0.9056], ["Ga", 0.995, 0.8153, 0.7717], ["O", 0.5888, 0.6578, 0.8836], ["O", 0.9702, 0.677, 0.9543], ["Ga", 0.0363, 0.5005, 0.8342], ["O", 0.545, 0.7776, 0.8052], ["Ga", 0.5603, 0.3862, 0.8249], ["Ga", 0.9808, 0.1236, 0.8463], ["O", 0.5465, 0.6237, 0.6387], ["O", 0.7307, 0.2257, 0.4867], ["O", 0.1286, 0.5899, 0.7275], ["O", 0.47, 0.4944, 0.7162], ["O", 0.8906, 0.8511, 0.985], ["Ga", 0.4576, 0.3424, 0.5143], ["O", 0.9285, 0.1559, 0.6184], ["O", 0.4917, 0.7893, 0.9522], ["Ga", 0.0568, 0.878, 0.6561], ["O", 0.3971, 0.3443, 0.4644], ["Ga", 0.8715, 0.7801, 0.9357], ["Ga", 0.3603, 0.5348, 0.8281], ["Ga", 0.0304, 0.869, 0.8588], ["O", 0.2488, 0.1655, 0.6973], ["O", 0.9913, 0.8017, 0.546], ["O", 0.3667, 0.5479, 0.5926], ["O", 0.0089, 0.5259, 0.4979], ["O", 0.5383, 0.8521, 0.5406], ["O", 0.4916, 0.2292, 0.8215], ["Ga", 0.5946, 0.1293, 0.8495], ["Ga", 0.1169, 0.2979, 0.8077], ["Ga", 0.2081, 0.6901, 0.8531], ["O", 0.9212, 0.8497, 0.6347], ["O", 0.9688, 0.9318, 0.7385], ["O", 0.7416, 0.2394, 0.5837], ["O", 0.6362, 0.2732, 0.8862], ["Ga", 0.6656, 0.5315, 0.5148], ["O", 0.5218, 0.0606, 0.4841], ["O", 0.7241, 0.8117, 0.6822], ["O", 0.3785, 0.718, 0.6679], ["Ga", 0.9044, 0.3013, 0.7159], ["O", 0.2283, 0.3864, 0.7093], ["O", 0.5779, 0.6661, 0.7274], ["Ga", 0.2897, 0.1764, 0.7502], ["Ga", 0.3549, 0.4171, 0.7381], ["O", 0.741, 0.5296, 0.756], ["O", 0.9005, 0.5216, 0.8093], ["O", 0.1457, 0.3649, 0.9298], ["O", 0.1191, 0.1806, 0.5637], ["O", 0.7351, 0.9991, 0.6128], ["Ga", 0.0141, 0.655, 0.7009], ["O", 0.5937, 0.371, 0.7706], ["O", 0.8915, 0.3947, 0.8912], ["O", 0.8666, 0.868, 0.4758], ["Ga", 0.7703, 0.9564, 0.9008], ["Ga", 0.2183, 0.9237, 0.7613], ["Ga", 0.2099, 0.6351, 0.7717], ["Ga", 0.6064, 0.1662, 0.9241], ["Ga", 0.2444, 0.8686, 0.5913], ["O", 0.4059, 0.0809, 0.7633], ["O", 0.0222, 0.9912, 0.8303], ["Ga", 0.8737, 0.8928, 0.5296], ["O", 0.8375, 0.3062, 0.765], ["O", 0.4953, 0.1022, 0.895], ["O", 0.2416, 0.8756, 0.5384], ["O", 0.8782, 0.3564, 0.4623], ["Ga", 0.8379, 0.6304, 0.7781], ["O", 0.3338, 0.6846, 0.8186], ["O", 0.4074, 0.279, 0.7434], ["O", 0.0449, 0.0299, 0.4885], ["O", 0.6255, 0.2344, 0.6441], ["Ga", 0.2336, 0.291, 0.6658], ["Ga", 0.0169, 0.2791, 0.5916], ["O", 0.1125, 0.7717, 0.6891], ["O", 0.7388, 0.8862, 0.8498], ["Ga", 0.3528, 0.2638, 0.8396], ["O", 0.7189, 0.882, 0.7617], ["O", 0.838, 0.6719, 0.8944], ["Ga", 0.8253, 0.7614, 0.8526], ["O", 0.7683, 0.4439, 0.5329], ["O", 0.0237, 0.1868, 0.7991], ["O", 0.1419, 0.7995, 0.772], ["Ga", 0.9092, 0.5553, 0.9199], ["Ga", 0.0531, 0.5294, 0.5467], ["Ga", 0.6034, 0.6597, 0.8331], ["Ga", 0.9641, 0.1164, 0.9437], ["O", 0.5968, 0.1312, 0.7248], ["O", 0.952, 0.627, 0.6553], ["O", 0.1212, 0.6176, 0.8157], ["O", 0.9493, 0.7816, 0.8214], ["O", 0.23, 0.5626, 0.9583], ["Ga", 0.1003, 0.4419, 0.7303], ["O", 0.3629, 0.6885, 0.5104], ["O", 0.1557, 0.8096, 0.8744], ["O", 0.2648, 0.5594, 0.8727], ["Ga", 0.4632, 0.7428, 0.6215], ["O", 0.356, 0.7632, 0.5854], ["Ga", 0.6911, 0.1586, 0.6829], ["O", 0.1055, 0.016, 0.6634], ["Ga", 0.0188, 0.1173, 0.5288], ["O", 0.0417, 0.5484, 0.8901], ["O", 0.3475, 0.3205, 0.6366], ["O", 0.6601, 0.1619, 0.7998], ["O", 0.8389, 0.0355, 0.9464], ["O", 0.5388, 0.4672, 0.4961], ["O", 0.9177, 0.375, 0.6168], ["Ga", 0.9854, 0.7428, 0.5968], ["O", 0.795, 0.2709, 0.6819], ["O", 0.5284, 0.0782, 0.5905], ["Ga", 0.2649, 0.7679, 0.6982], ["Ga", 0.8183, 0.9722, 0.7371], ["Ga", 0.8932, 0.5206, 0.6243], ["O", 0.1047, 0.26, 0.6418], ["O", 0.4202, 0.4073, 0.8437], ["O", 0.5438, 0.9969, 0.8251], ["Ga", 0.6292, 0.9557, 0.5738], ["Ga", 0.0179, 0.0842, 0.7574], ["O", 0.8185, 0.4929, 0.9543], ["O", 0.7039, 0.0531, 0.5415], ["O", 0.159, 0.6433, 0.552], ["Ga", 0.6099, 0.7317, 0.928], ["O", 0.5462, 0.2412, 0.5368], ["O", 0.7252, 0.8365, 0.9301], ["Ga", 0.543, 0.226, 0.7655], ["Ga", 0.6485, 0.7467, 0.5366], ["O", 0.3005, 0.5027, 0.7782], ["O", 0.3834, 0.8691, 0.4697], ["Ga", 0.5864, 0.2292, 0.5908], ["Ga", 0.3092, 0.6327, 0.5565], ["O", 0.8642, 0.076, 0.7708], ["Ga", 0.5868, 0.5225, 0.7535], ["O", 0.7421, 0.4771, 0.6281]]}, "definitions": "The barrier for holes is the channel's valence edge less the insulator's, and that for electrons is the insulator's conduction edge less the channel's. By our own rule, the glass's valence edge passes over one filled level for every 20 anions, which in oxides usually puts it 0.2 to 0.7 eV under the highest, and with nitrogen can put it further. Its conduction edge passes over up to as many empty levels that are spread over fewer than ten atoms.", "run_times": ["r²SCAN and HSE06 on the channel's crystal in our DFT code (8 atoms): 64 s on 16 vCPUs (AMD EPYC).", "melt, quench and vibrations of the glass with PET-MAD, 6 runs (125 atoms): 2,142 to 2,286 s each on 4 vCPUs (AMD EPYC).", "r²SCAN relaxation of the glass in our DFT code, 6 runs (125 atoms): 135 to 645 s each on 16 vCPUs (AMD EPYC, Intel Xeon).", "levels of the glass in our DFT code, once with HSE06 and twice with dielectric-dependent PBE0, 6 runs (125 atoms): 434 to 827 s each on 16 vCPUs (AMD EPYC).", "melt and quench of the insulator on the channel with PET-MAD, 10 runs (285 atoms): 705 to 1,289 s each on 16 vCPUs (AMD EPYC, Intel Xeon).", "r²SCAN relaxation of the stack in our DFT code, 10 runs (285 atoms): 367 to 1,339 s each on 16 vCPUs (AMD EPYC, Intel Xeon)."]}